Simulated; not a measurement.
{"material": "Ga(010) on HfN(110) (rock salt structure)", "family": "metal films on conducting carbides and nitrides", "design": {"metal": "Ga(010)", "substrate": "HfN(110)"}, "interface": "Ga(010) on HfN(110) (rock salt structure)", "metal_structure": "α-gallium", "model": "A clean film on a clean face, at 0 K. It is strained to a common cell with at least six of its atoms to a layer, and never to a smaller one or a multiple of that, even where the two lattices match, so it usually meets the face at many different sites. The work of adhesion is the work to part them, or twice the metal's surface energy if that is less. The contact angle follows from it by the Young–Dupré equation.", "method": "r²SCAN+rVV10 with PAW at 450 eV, in the DFT code. The learned potential PET-MAD searched for the face's reconstruction and the film's placing, and DFT relaxed the lowest that it found, with the ceramic's lower half held and the film's outer layers rigid. There is no dipole correction. Each material's crystal and surface energy, and an insulator's band edges, were calculated once beforehand, and aren't among this design's timed runs.", "check_against_measurements": {"summary": "The work of adhesion was compared with published wetting, mostly read at second hand (Samsonov 1980, Xiao 1996, Nicholas 1998, Frage 2002, and others). Nearly all is of liquid drops, whose works were divided by 0.78, the median ratio of the liquids' measured tensions to the calculated surface energies. Only six pairs on these crystals were scored, too few for a verdict. Changes between Ag, Cu, Co and Ni on TiN were 0.89 J/m² off, against 1.68 for predicting none. The one change of substrate was 2.7 J/m² off, against a single doubtful angle for Co on ZrN, so the least change is supported only for a change of metal. On TiN and TiC, Ag, Cu, Co and Sn came out 0.5 to 1.2 J/m² too high. Pairs that reacted in the laboratory or were disputed were left out, though some are allowed here, such as Co on TiC. The angle was not scored, and the height is unchecked. Those six are all on the rock salt structure. Two that were found later, Cu on Mo₂C and Ag on Ti₂SnC, were missed by 0.1 and 0.2 J/m². The second was calculated to wet fully, so its value is just twice silver's surface energy. The other structures are unchecked, as are films of Sb, Bi and compounds.", "properties": {"work of adhesion": {"bar": "missed, with an error in a change of 1.30 J/m² where at most 0.45 was allowed, on 4 independent changes where 8 were needed", "least_change_taken_as_resolved": "1.5 J/m²"}}}, "caution": "Some of these results are doubtful; see the notes after them.", "work_of_adhesion_J_per_m2": 2.64, "work_to_part_J_per_m2": 2.72, "work_to_part_before_sides_relax_J_per_m2": 3.1, "work_to_part_by_PET_MAD_J_per_m2": 2.37, "given_back_as_sides_relax_J_per_m2": {"film": 0.34, "ceramic": 0.05}, "contact_angle_degrees": 0, "metal_surface_energy_J_per_m2": 1.32, "ceramic_surface_energy_mean_of_both_faces_J_per_m2": 3.13, "first_layer_above_highest_ceramic_atom_angstrom": 2.18, "first_layer_to_nearest_ceramic_atom": {"Ga–N": {"least_angstrom": 2.06, "mean_angstrom": 3.15, "film_atoms": 6, "film_atoms_near_the_least": 2, "near_means_within_angstrom": 0.35}, "Ga–Hf": {"least_angstrom": 2.79, "mean_angstrom": 2.87, "film_atoms": 6, "film_atoms_near_the_least": 6, "near_means_within_angstrom": 0.35}}, "in_the_top_angstrom_of_a_cell_of_the_bare_face": "1 Hf and 1 N", "area_angstrom2": 57.7, "film_principal_strains": [0.0054, -0.0457], "angle_as_laid_between_film_shortest_in_plane_bond_and_face_shortest_repeat_degrees": 35.0, "k_mesh": [6, 2, 1], "crystals": ["Ga is indexed in Cmce, with a = 4.461 Å, b = 7.564 Å, c = 4.491 Å, as DFT relaxed it."], "structure_relaxed_by_PET_MAD": {"cell_angstrom": [[0.0, 4.515, 0.0], [-12.77, 0.0, 0.0], [0.0, 0.0, 30.841]], "elements": ["N", "N", "N", "N", "Hf", "Hf", "Hf", "Hf", "N", "N", "N", "N", "Hf", "Hf", "Hf", "Hf", "N", "N", "N", "N", "Hf", "Hf", "Hf", "Hf", "N", "N", "N", "N", "Hf", "Hf", "Hf", "Hf", "N", "N", "N", "N", "Hf", "Hf", "Hf", "Hf", "N", "N", "N", "N", "Hf", "Hf", "Hf", "Hf", "Ga", "Ga", "Ga", "Ga", "Ga", "Ga", "Ga", "Ga", "Ga", "Ga", "Ga", "Ga", "Ga", "Ga", "Ga", "Ga", "Ga", "Ga", "Ga", "Ga", "Ga", "Ga", "Ga", "Ga", "Ga", "Ga", "Ga", "Ga", "Ga", "Ga", "Ga", "Ga", "Ga", "Ga", "Ga", "Ga"], "positions_angstrom": [[-9.58, 2.262, 5.567], [-6.387, 2.262, 5.567], [-3.194, 2.262, 5.567], [-0.002, 2.262, 5.567], [-9.579, 0.004, 5.5], [-6.387, 0.004, 5.5], [-3.194, 0.004, 5.5], [-0.002, 0.004, 5.5], [-7.983, 0.005, 7.036], [-4.79, 0.005, 7.036], [-1.598, 0.005, 7.036], [-11.175, 0.005, 7.036], [-7.983, 2.262, 6.962], [-4.791, 2.262, 6.962], [-1.598, 2.262, 6.962], [-11.176, 2.262, 6.962], [-9.578, 2.258, 8.647], [-6.385, 2.258, 8.647], [-3.193, 2.258, 8.647], [0.0, 2.258, 8.647], [-9.578, 0.0, 8.647], [-6.385, 0.0, 8.647], [-3.193, 0.0, 8.647], [0.0, 0.0, 8.647], [-7.972, 0.003, 10.244], [-4.794, 0.006, 10.248], [-1.603, 0.004, 10.246], [-11.171, 0.003, 10.245], [-7.986, 2.26, 10.268], [-4.792, 2.262, 10.266], [-1.599, 2.261, 10.262], [-11.175, 2.26, 10.256], [-9.565, 2.256, 11.899], [-6.399, 2.261, 11.919], [-3.187, 2.261, 11.901], [-0.009, 2.254, 11.886], [-9.562, -0.0, 11.907], [-6.389, 0.007, 11.955], [-3.204, 0.005, 11.923], [-0.011, -0.002, 11.889], [-7.993, -0.011, 13.298], [-4.781, 0.005, 13.293], [-1.59, 0.005, 13.321], [-11.182, 0.005, 13.307], [-7.985, 2.278, 13.503], [-4.792, 2.276, 13.478], [-1.599, 2.261, 13.511], [-11.173, 2.24, 13.446], [-12.757, 6.769, 15.767], [-15.991, 6.792, 15.834], [-22.424, 6.624, 15.839], [-14.35, 9.017, 15.46], [-19.079, 6.731, 15.913], [-23.738, 8.895, 15.37], [-13.107, 3.724, 17.892], [-17.402, 3.262, 17.744], [-21.031, 2.932, 17.711], [-15.645, 5.082, 17.73], [-19.432, 4.932, 17.636], [-24.221, 5.728, 17.695], [-15.131, 5.572, 20.134], [-19.387, 5.572, 20.134], [-23.644, 5.572, 20.134], [-13.002, 7.062, 20.134], [-17.259, 7.062, 20.134], [-21.516, 7.062, 20.134], [-15.131, 3.315, 21.559], [-19.387, 3.315, 21.559], [-23.644, 3.315, 21.559], [-13.002, 4.804, 21.559], [-17.259, 4.804, 21.559], [-21.516, 4.804, 21.559], [-13.002, 5.572, 23.916], [-17.259, 5.572, 23.916], [-21.516, 5.572, 23.916], [-15.131, 7.062, 23.916], [-19.387, 7.062, 23.916], [-23.644, 7.062, 23.916], [-13.002, 3.315, 25.341], [-17.259, 3.315, 25.341], [-21.516, 3.315, 25.341], [-15.131, 4.804, 25.341], [-19.387, 4.804, 25.341], [-23.644, 4.804, 25.341]]}, "structure_relaxed_by_DFT": {"cell_angstrom": [[0.0, 4.515, 0.0], [-12.77, 0.0, 0.0], [0.0, 0.0, 30.841]], "elements": ["N", "N", "N", "N", "Hf", "Hf", "Hf", "Hf", "N", "N", "N", "N", "Hf", "Hf", "Hf", "Hf", "N", "N", "N", "N", "Hf", "Hf", "Hf", "Hf", "N", "N", "N", "N", "Hf", "Hf", "Hf", "Hf", "N", "N", "N", "N", "Hf", "Hf", "Hf", "Hf", "N", "N", "N", "N", "Hf", "Hf", "Hf", "Hf", "Ga", "Ga", "Ga", "Ga", "Ga", "Ga", "Ga", "Ga", "Ga", "Ga", "Ga", "Ga", "Ga", "Ga", "Ga", "Ga", "Ga", "Ga", "Ga", "Ga", "Ga", "Ga", "Ga", "Ga", "Ga", "Ga", "Ga", "Ga", "Ga", "Ga", "Ga", "Ga", "Ga", "Ga", "Ga", "Ga"], "positions_angstrom": [[-9.58, 2.262, 5.567], [-6.387, 2.262, 5.567], [-3.194, 2.262, 5.567], [-0.002, 2.262, 5.567], [-9.579, 0.004, 5.5], [-6.387, 0.004, 5.5], [-3.194, 0.004, 5.5], [-0.002, 0.004, 5.5], [-7.983, 0.005, 7.036], [-4.79, 0.005, 7.036], [-1.598, 0.005, 7.036], [-11.175, 0.005, 7.036], [-7.983, 2.262, 6.962], [-4.791, 2.262, 6.962], [-1.598, 2.262, 6.962], [-11.176, 2.262, 6.962], [-9.578, 2.258, 8.647], [-6.385, 2.258, 8.647], [-3.193, 2.258, 8.647], [0.0, 2.258, 8.647], [-9.578, 0.0, 8.647], [-6.385, 0.0, 8.647], [-3.193, 0.0, 8.647], [0.0, 0.0, 8.647], [-7.971, 0.003, 10.252], [-4.794, 0.006, 10.258], [-1.601, 0.003, 10.259], [-11.17, 0.001, 10.253], [-7.976, 2.26, 10.297], [-4.794, 2.263, 10.293], [-1.6, 2.26, 10.289], [-11.17, 2.259, 10.281], [-9.559, 2.256, 11.884], [-6.387, 2.263, 11.912], [-3.196, 2.263, 11.887], [-0.006, 2.254, 11.862], [-9.547, -0.002, 11.902], [-6.383, 0.009, 11.957], [-3.214, 0.007, 11.924], [-0.003, -0.002, 11.882], [-7.993, 0.0, 13.292], [-4.777, 0.009, 13.298], [-1.588, 0.005, 13.328], [-11.186, 0.008, 13.305], [-7.983, 2.266, 13.491], [-4.786, 2.282, 13.474], [-1.595, 2.26, 13.465], [-11.17, 2.245, 13.409], [-12.75, 6.806, 15.74], [-16.002, 6.805, 15.847], [-22.415, 6.65, 15.811], [-14.246, 9.033, 15.409], [-19.057, 6.772, 15.897], [-23.627, 8.92, 15.332], [-13.089, 3.726, 17.876], [-17.387, 3.312, 17.748], [-21.026, 2.918, 17.695], [-15.496, 5.038, 17.673], [-19.433, 4.943, 17.621], [-24.193, 5.77, 17.67], [-15.138, 5.556, 20.123], [-19.395, 5.556, 20.123], [-23.652, 5.556, 20.123], [-13.01, 7.046, 20.123], [-17.266, 7.046, 20.123], [-21.523, 7.046, 20.123], [-15.138, 3.298, 21.547], [-19.395, 3.298, 21.547], [-23.652, 3.298, 21.547], [-13.01, 4.788, 21.547], [-17.266, 4.788, 21.547], [-21.523, 4.788, 21.547], [-13.01, 5.556, 23.904], [-17.266, 5.556, 23.904], [-21.523, 5.556, 23.904], [-15.138, 7.046, 23.904], [-19.395, 7.046, 23.904], [-23.652, 7.046, 23.904], [-13.01, 3.298, 25.329], [-17.266, 3.298, 25.329], [-21.523, 3.298, 25.329], [-15.138, 4.788, 25.329], [-19.395, 4.788, 25.329], [-23.652, 4.788, 25.329]]}, "work_of_adhesion_is_capped": "The calculated work to part is larger than the metal's own work of cohesion, so the work of adhesion is the latter. The work to part is the interface's, and a margin of under about 0.1 J/m² doesn't settle which would break first.", "notes_on_the_results": {"warnings": ["The first layer's atoms have moved sideways against one another by 1.0 Å in rms, so that layer has turned or rearranged under the rest of the film, and the results are for that structure. In PET-MAD this placing takes 2.37 J/m² to part, against a median of 2.30 for all 16.", "Ga(010) is a costly face of α-Ga (1.32 J/m², against 0.75 for (100) by the same method), so it overstates how strongly gallium can hold."]}, "run_times": ["search of a film's placings with PET-MAD (84 atoms): 61 s on 16 vCPUs (AMD EPYC).", "r²SCAN+rVV10 relaxation of a slab, 5 runs (36 to 84 atoms): 41 to 480 s each on 16 vCPUs (AMD EPYC)."]}